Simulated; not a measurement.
{"formula": "Sc2Fe9Ga8", "space_group": "R-3m", "property": "magnetic ground state among collinear orders", "method": {"name": "r²SCAN", "program": "dft", "known_error": "On metals of V to Ni other than oxides and halides in our tests, it told rightly whether a magnet has a net moment or is an antiferromagnet in 82 of 96, made strong magnets' net moments 14% too large on average, and gave moments to 13 of 22 that have no magnetic order. Its competing phases and elements may have used any of our builds. Put on one zero, their energies agreed within 0.13 meV per atom in nine of ten, but about one magnetic run in fifty ended in another state."}, "notes": ["The moments are spins alone, and a site's is that within a sphere whose radius is about 0.4 of its atom's shortest bond.", "A label such as Fe1 counts that element's sites, in the structure's order.", "r²SCAN puts the magnetic metals Cr, Fe and Co too low in energy beside many of their compounds, so one that has been made can seem unstable, most of all where that element is among its competing phases.", "Plain r²SCAN's moments in the antiferromagnetic metals that we tested were about right where the measured ones are large, but 1 to 2 μB too high where those are about 2 μB or less. Plain r²SCAN also gives moments, small or large, to many metals that have no magnetic order."], "caution": "Some of these results are doubtful; see the notes after them.", "structure": {"cell": {"a": 8.65, "c": 12.508}, "sites": [["Sc", "6c", 0, 0, 0.3737], ["Fe", "9d", 0.5, 0, 0.5], ["Fe", "18h", 0.1654, 0.8346, 0.4982], ["Ga", "6c", 0, 0, 0.141], ["Ga", "18f", 0.3267, 0, 0]], "relaxed_in": "r²SCAN", "starting_structure": "a guess, made by putting other elements into another crystal's structure, and relaxing or resizing it with learned potentials"}, "values": {"magnetic_order": "antiferromagnetic", "kind_of_order_is_decided_in_this_method": false, "net_moment_μB_per_formula_unit": 0.0, "site_moments_μB": {"Sc": [0.28, -0.28], "Fe1": [2.38, -2.38], "Fe2": [2.44, -2.44], "Ga1": [0.12, -0.12]}, "list_of_orders": [{"order": "parallel spins", "energy_meV_per_magnetic_atom": 0}, {"order": "the ground state's order (spins opposed in none of the Fe2–Fe2 pairs at 2.46 Å, none of the Fe1–Fe2 pairs at 2.50 Å and all of the Fe2–Fe2 pairs at 4.11 Å)", "energy_meV_per_magnetic_atom": 2.8}, {"order": "spins opposed in none of the Fe2–Fe2 pairs at 2.46 Å, 1/3 of the Fe1–Fe2 pairs at 2.50 Å and 2/3 of the Fe2–Fe2 pairs at 4.11 Å", "energy_meV_per_magnetic_atom": 75}, {"order": "spins opposed in all of the Fe2–Fe2 pairs at 2.46 Å, half of the Fe1–Fe2 pairs at 2.50 Å and none of the Fe2–Fe2 pairs at 4.11 Å", "energy_meV_per_magnetic_atom": 319}]}, "ground_state": {"method": "r²SCAN", "program": "dft", "energy_above_hull_meV_per_atom": 3}, "notes_on_the_results": {"notes": ["By their coarse meshes of k-points, the list's energies can be several meV off.", "The magnetic order is undecided, since the lowest states are too close to rank with confidence. One of them has a net moment of 17.9 μB per formula unit, and the values are for another. Spins are parallel out to 2.51 Å, and opposed in all of the Fe2–Fe2 pairs at 4.12 Å and in all of the Fe1–Fe2 pairs at 4.19 Å. The spins form alternating (001) layers, 4.2 Å apart.", "This is the lowest state found from 49 collinear starts. The list's distances and energies, per Fe, are from rougher runs with fewer k-points, on the structure relaxed from parallel spins. With the two compared states relaxed and with the full k-points, this state lies 1.1 meV per Fe below parallel spins. The list leaves out further states, from +117 up."]}}